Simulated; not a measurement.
{"formula": "AgNiPdO4", "space_group": "Imma", "property": "magnetocrystalline anisotropy and orbital moments", "method": {"name": "r²SCAN with spin–orbit coupling, by second variation with a local stand-in for r²SCAN's exchange–correlation kernel in the spins' response", "program": "dft", "known_error": "On 20 ferromagnetic metals in our tests, given their measured structures and orders, it had the measured easy direction for 15 and the anisotropy constant within a factor of two for 10, but another order can reverse its sign."}, "notes": ["The finest k-mesh has 2,744 points, with 98 empty bands and a smearing of 0.1 eV.", "An element's sites are numbered as they come in the structure.", "The remaining notes are on the crystal's structure and ground state.", "r²SCAN+U can choose the wrong magnetic order, or give one to a crystal that really has none."], "caution": "Some of these results are doubtful; see the notes after them.", "structure": {"cell": {"a": 5.882, "b": 6.222, "c": 8.915}, "sites": [["Ag", "4e", 0, 0.25, 0.6503], ["Ni", "4c", 0.25, 0.25, 0.25], ["Pd", "4a", 0, 0, 0], ["O", "8h", 0, 0.0466, 0.2238], ["O", "8i", 0.2193, 0.25, 0.0127]], "relaxed_in": "r²SCAN+U (U = 2.4 eV on Ni)", "starting_structure": "a calculated one from the Alexandria database"}, "values": {"anisotropy_constant_MJ_per_m3": null}, "ground_state": {"method": "r²SCAN+U", "program": "dft", "energy_above_hull_meV_per_atom": 13, "magnetic_order": "ferromagnetic"}, "notes_on_the_results": {"notes": ["None of the figures below is given as a value, since it is an oxide or a halide that comes out as a metal, which is often false and then spoils the anisotropy.", "Spin–orbit coupling is added to the collinear state by second variation. In r²SCAN the spin moments within atomic spheres are Ag −0.08, Ni 1.06, O1 −0.06, O2 0.06 μB. This calculation leaves out the U, so its moments and gap differ from the ground state's. The net spin moment gives μ₀M = 0.14 T.", "The easiest direction comes out as c. Spins along a cost 0.313 meV per magnetic atom more, and along b, the hardest, 0.339. The barrier between the first two is K = 0.61 MJ/m³, to within about 0.01 from the k-points and their smearing.", "Orbital moments within atomic spheres, in second variation, with the spins along c and then along a, and positive where parallel to the atom's spin: Ag 0.022 and 0.016; Ni 0.021 and 0.057; Pd 0.003 and −0.003; O1 −0.005 and 0.000 μB.", "The remaining notes are on the crystal's structure and ground state.", "The crystal comes out as a metal with its U, which suits insulators: a U favours moments, and an order of charges or orbitals that would open a gap can be missed."]}, "run_times": {"this_property": ["r²SCAN single point with force-theorem magnetic anisotropy, 4 runs (14 atoms, 7×7×7 k-mesh, spin-polarised): from 27 s to 2.4 min (14×14×14 k-mesh for the non-self-consistent bands) on 16 vCPUs (AMD EPYC), summing to 6.0 min.", "pymatgen, Ewald sums of magnetic dipoles: 1 s on 4 vCPUs (AMD EPYC).", "Together these used 96 vCPU-minutes."]}}